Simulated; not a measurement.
{"formula": "CuGe3Se4", "space_group": "Pmn2_1", "property": "orbital make-up of the electronic states", "method": {"name": "r²SCAN, with Löwdin's projections of the states", "program": "our DFT code", "known_error": "In our tests on 61 crystals, our DFT code and VASP agreed within 0.05 eV on a centre and 1 point on a share nine times in ten, but another choice of orbitals often changes a share by 10 to 60% of itself, and typically moves a centre by 0.1 eV, or by 0.3 for an early metal's d and 0.7 for a metal's p."}, "notes": ["Our DFT code projects the states on free atoms' orbitals, made orthogonal by Löwdin's method, and our own script averages over energy, so counts and shares are approximate.", "A shell's centre is the mean energy of the middle 80% of its filled states, over all its element's atoms, and its marks are the means around their 10% and 90% points. Its count includes its share of the bonds, so a formally empty shell has one too.", "Energies are from the Fermi level, and states are counted down to −12 eV, or −17 for Ge 4s, Ge 4p and Se 4p. A shell may have gaps between its marks, so its centre is a mean and needn't be a level. Weight in a distant band can pull a mark far out, and the centre too.", "Densities of states are of both spins, and are converged to about 5%, except beside narrow peaks and in dips. Those at the Fermi level are averaged over about 0.1 eV, so beside a steep edge they take in its tail.", "The rest of the states lies in shells that aren't named, such as most elements' outer s, or in no orbital, as between the atoms. Most metals' empty p shells aren't projected on, so their neighbours' counts and shares take in part of that weight.", "These states are calculated without spin–orbit coupling, which would split Se 4p."], "structure": {"cell": {"a": 10.267, "b": 6.008, "c": 5.955}, "sites": [["Cu", "2a", 0, 0.1753, 0], ["Ge", "2a", 0, 0.799, 0.455], ["Ge", "4b", 0.2504, 0.2998, 0.4666], ["Se", "2a", 0, 0.2318, 0.3969], ["Se", "2a", 0, 0.7893, 0.8929], ["Se", "4b", 0.2279, 0.2912, 0.8916]], "relaxed_in": "r²SCAN", "starting_structure": "a calculated one from the Alexandria database"}, "values": {"filled_shells": {"Cu 3d": {"electrons_per_atom": 9.8, "centre_eV": -1.87, "lower_mark_eV": -3.4, "upper_mark_eV": -0.8}, "Ge 4s": {"electrons_per_atom": 1.8, "centre_eV": -7.44, "lower_mark_eV": -11.8, "upper_mark_eV": -1.4}, "Ge 4p": {"electrons_per_atom": 2.0, "centre_eV": null, "lower_mark_eV": null, "upper_mark_eV": -1.1}, "Se 4p": {"electrons_per_atom": 4.4, "centre_eV": -3.52, "lower_mark_eV": -7.0, "upper_mark_eV": -0.9}}, "states_at_the_fermi_level_per_eV_per_atom": 0.2, "mean_states_per_eV_per_atom_in_ranges_from_the_fermi_level": {"−1.5 to 0 eV": 0.63, "−0.3 to 0 eV": 0.36, "0 to 0.3 eV": 0.17, "0 to 1.5 eV": 0.11}, "shares_at_the_fermi_level_percent": {"Se 4p": 49, "Ge 4s": 19, "Ge 4p": 16, "Cu 3d": 9, "the rest": 6}, "states_at_the_fermi_level_per_eV_per_atom_of_its_element": {"Cu 3d": 0.15, "Ge 4s": 0.099, "Ge 4p": 0.086, "Se 4p": 0.19}}, "ground_state": {"method": "r²SCAN", "program": "our DFT code", "energy_above_hull_meV_per_atom": 124, "magnetic_order": "none"}, "notes_on_the_results": {"notes": ["Part of Ge 4p lies far down, among the s bands, which pull its lower mark down to −13.0 eV, and can pull its centre too, which comes out at −4.48 eV, so neither is given as a value.", "Within 1.5 eV of the Fermi level the density of states, per eV and atom and averaged over about 0.1 eV, is highest (1.02) at the lower end of that range. Unaveraged, it is under 0.002, as in a gap or a very light band, from about +0.94 to +1.24 eV."]}, "run_times": {"this_property": ["Our DFT code, r²SCAN single point with density of states (16 atoms, 144 k-points, 847-point k-mesh for the density of states): 1.9 min on 16 vCPUs (AMD EPYC)."]}}